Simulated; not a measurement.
{"formula": "Ca2Cu[B(OH)4]2(OH)4", "space_group": "P-1", "property": "magnetic ground state among collinear orders", "method": {"name": "r²SCAN+U (U = 3 eV on Cu)", "program": "dft", "known_error": "It can choose the wrong order, or give one to a crystal that really has none, and on three antiferromagnets of divalent Cu in our tests, r²SCAN with a U made the strongest coupling 1.3 to 1.9 times the measured one. Its competing phases and elements may have used one too. Put on one zero, their energies agreed within 0.13 meV per atom in nine of ten, but about one magnetic run in fifty ended in another state."}, "notes": ["The moments are spins alone, and a site's is that within a sphere whose radius is about 0.4 of its atom's shortest bond.", "A label such as O3 counts that element's sites, in the structure's order.", "A real form can lie above another if it is made at high pressure or temperature. DFT can also misrank two forms, as r²SCAN puts rutile above anatase, and hcp Co above bcc.", "In our tests on ten oxides and oxychlorides of divalent Cu, the gap in r²SCAN with a U missed measured ones by 0.4 eV on average, and was from 1.0 too narrow to 0.4 too wide."], "caution": "Some of these results are doubtful; see the notes after them.", "structure": {"cell": {"a": 5.665, "b": 5.699, "c": 8.019, "alpha": 83.32, "beta": 70.83, "gamma": 89.15}, "sites": [["Ca", "2i", 0.2235, 0.4957, 0.762], ["Cu", "1a", 0, 0, 0], ["H", "2i", 0.0481, 0.0449, 0.6284], ["H", "2i", 0.2036, 0.2277, 0.1752], ["H", "2i", 0.1926, 0.6354, 0.3796], ["H", "2i", 0.3024, 0.7091, 0.0417], ["H", "2i", 0.4397, 0.0601, 0.898], ["H", "2i", 0.4819, -0.0041, 0.3835], ["B", "2i", 0.2497, 0.2822, 0.4096], ["O", "2i", 0.1032, 0.2114, 0.5971], ["O", "2i", 0.095, 0.243, 0.2977], ["O", "2i", 0.1456, 0.6929, 0.0205], ["O", "2i", 0.316, 0.1737, 0.947], ["O", "2i", 0.3241, 0.5322, 0.396], ["O", "2i", 0.4896, 0.1638, 0.3495]], "relaxed_in": "r²SCAN+U (U = 3 eV on Cu)", "starting_structure": "a measured one from the Crystallography Open Database"}, "values": {"magnetic_order": "antiferromagnetic", "kind_of_order_is_decided_in_this_method": true, "net_moment_μB_per_formula_unit": 0.0, "site_moments_μB": {"Cu": [0.69, -0.69], "O3": [0.03, -0.03], "O4": [0.03, -0.03]}, "list_of_orders": [{"order": "the ground state's order (spins opposed in all of the Cu–Cu pairs at 5.67 Å, all at 5.70 Å and all at 8.02 Å)", "energy_meV_per_magnetic_atom": -1.0}, {"order": "spins opposed in all of the Cu–Cu pairs at 5.67 Å, all at 5.70 Å and none at 8.02 Å", "energy_meV_per_magnetic_atom": -1.0}, {"order": "spins opposed in none of the Cu–Cu pairs at 5.67 Å, all at 5.70 Å and all at 8.02 Å", "energy_meV_per_magnetic_atom": -0.5}, {"order": "spins opposed in none of the Cu–Cu pairs at 5.67 Å, all at 5.70 Å and none at 8.02 Å", "energy_meV_per_magnetic_atom": -0.5}, {"order": "parallel spins", "energy_meV_per_magnetic_atom": 0}]}, "ground_state": {"method": "r²SCAN+U", "program": "dft", "energy_above_hull_meV_per_atom": 7}, "notes_on_the_results": {"notes": ["By their coarse meshes of k-points, the list's energies can be several meV off.", "The crystal lies 7 meV per atom above another structure of this formula, a measured one (COD 1565024) in space group P-1 too but with its atoms arranged differently.", "Spins are opposed in all of the Cu–Cu pairs at 5.67 Å and in all at 5.70 Å. The spins form alternating (111) layers, 4.0 Å apart.", "This is the lowest state found from nine collinear starts. The list's distances and energies, per Cu, are from rougher runs with fewer k-points, on the structure relaxed from parallel spins. With the full k-points, and relaxed only where that promised a gain, this state lies 1.0 meV per Cu below parallel spins. Relaxing this order promised next to no gain, so its structure is the one to which the parallel start relaxed. The list leaves out further states, from −0.5 up.", "The electrons with a U may settle in several states, and this is the lowest that a search found in this cell."]}}